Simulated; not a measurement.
{"formula": "Li4PtGeO6", "space_group": "C2", "property": "band gap", "method": {"name": "HSE06, without phonons or spin–orbit coupling, but for the values that name the coupling", "program": "dft", "known_error": "We have no test on such crystals, and in our tests on nine compounds of Pd, Pt or Ir without moments, none an oxide, fluoride or chloride, HSE06 missed the measured gap by 0.3 eV on average, either way."}, "notes": ["If this gap lies between the filled and the empty d levels of Pt, excitations within that shell can absorb light far below it.", "The change that spin–orbit coupling makes to the gap is from HSE06 made self-consistent with it.", "Coordinates of k are in the reciprocal axes of the conventional cell."], "structure": {"cell": {"a": 5.072, "b": 8.783, "c": 5.052, "beta": 109.72}, "sites": [["Li", "2a", 0, 0, 0], ["Li", "2a", 0, 0.324, 0], ["Li", "2a", 0, 0.6615, 0], ["Li", "2b", 0, 0.162, 0.5], ["Pt", "2b", 0, 0.4951, 0.5], ["Ge", "2b", 0, 0.8289, 0.5], ["O", "4c", 0.2234, 0.6701, 0.7294], ["O", "4c", 0.2353, 0.834, 0.2752], ["O", "4c", 0.2408, 0.9811, 0.7281]], "relaxed_in": "r²SCAN", "starting_structure": "a calculated one from the Open Quantum Materials Database"}, "values": {"band_gap_eV": 4.33, "gap_type": "indirect", "valence_top_at": "zone-boundary point k = (0, 1, 0)", "conduction_bottom_at": "zone-boundary point k = (0, 1, 0.5)", "least_direct_gap_eV": 4.48, "least_direct_gap_at": "zone-boundary point k = (0, 1, 0.5)", "band_gap_with_spin_orbit_eV": 4.34, "least_direct_gap_with_spin_orbit_eV": 4.45}, "ground_state": {"method": "r²SCAN", "program": "dft", "energy_above_hull_meV_per_atom": 0, "band_gap_eV": 2.97, "band_gap_with_spin_orbit_eV": 2.96, "magnetic_order": "none"}, "run_times": {"this_property": ["HSE06 single point with band energies, 2 runs (12 atoms): 11 s (36 k-points, bands at 2 k-points) and 23 s (100 k-points, bands at 8 k-points) on 16 vCPUs.", "HSE06+SOC single point with band energies (12 atoms, 36 k-points, bands at 2 k-points): 41 s on 16 vCPUs (AMD EPYC).", "Together these used 20 vCPU-minutes."]}}